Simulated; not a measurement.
{"formula": "LaNiSn", "space_group": "Pnma", "property": "optical response and colour of a metal", "method": {"name": "r²SCAN", "program": "dft", "known_error": "In our tests on 21 metals, its reflectance near 633 nm missed the measured one by 4 percentage points in the median, but by 19 to 28 in copper, TiN and AuAl₂, and in an earlier test by 38 in VN."}, "notes": ["The spectrum is that of independent particles, without local fields or spin–orbit coupling. The free electrons' damping isn't calculated, but taken as 0.1 eV. The transitions between bands are smeared by 0.1 eV, and their lifetimes, which would smooth peaks and dips, are left out.", "A reflectance is a flat surface's at normal incidence, and the colour is that of its mirror reflection in daylight. They and ε are means over polarisations. The film is free-standing and has that mean ε, and the sunlight is AM1.5G. The sphere is far smaller than the wavelength, and a value for a range is a mean over photon energy.", "r²SCAN misplaces the f levels of La, so the transitions from or to them are unreliable.", "The lowest plasmon is taken as the first energy at which ε₁ rises through zero with an ε₂ under 2, or under 5 if that zero is sharp. The strongest peak of energy loss can lie far higher. Over 8 eV ε₁ often grazes zero, so the plasmon can be many eV wide, and another zero could have counted. Its energy hasn't been tested against measurement."], "structure": {"cell": {"a": 7.856, "b": 4.747, "c": 7.216}, "sites": [["La", "4c", 0.0355, 0.25, 0.1859], ["Ni", "4c", 0.3293, 0.25, 0.9262], ["Sn", "4c", 0.1782, 0.25, 0.6045]], "relaxed_in": "r²SCAN", "starting_structure": "a calculated one from the Materials Project"}, "values": {"unscreened_plasma_energy_of_free_electrons_eV": 2.66, "least_unscreened_plasma_energy_over_polarisations_eV": 2.23, "polarisation_of_plasmon_and_onset": "along b", "lowest_plasmon_eV": 13.21, "interband_onset_eV": null, "reflectance_percent": {"450 nm": 49, "550 nm": 47, "633 nm": 46, "650 nm": 47}, "permittivity_at_633_nm": {"ε1": 6.0, "ε2": 17}, "interband_ε2": {"0.5 eV": 59, "0.75 eV": 26, "1 eV": 17, "1.25 eV": 17, "1.5 eV": 19, "2 eV": 17, "3 eV": 15, "5 eV": 8.3}, "colour_CIELAB": {"L*": 74, "a*": 0, "b*": -2, "C*": 2}, "sunlight_absorbed_by_an_opaque_piece_percent": 49, "daylight_through_a_10_nm_film_percent": 26, "width_of_hyperbolic_range_eV": 0.0, "absorption_of_a_small_sphere_in_water_um2_per_um3": {"400 to 700 nm": 13, "700 to 1350 nm": 6.0}, "mean_interband_ε2_from_800_to_2500_nm": 24}, "ground_state": {"method": "r²SCAN", "program": "dft", "energy_above_hull_meV_per_atom": 3, "magnetic_order": "none"}, "notes_on_the_results": {"notes": ["The free electrons' plasma energy is 2.66 eV (2.8 along a, 2.9 along b and 2.2 along c). The plasmon is given for light polarised along b, where the crystal conducts best. That polarisation's ε₁ first rises through zero at 0.78 eV, but with an ε₂ of 15 that is too damped to count as a plasmon. The lowest zero that is sharp, or has little loss, is the plasmon at 13.21 eV.", "For light polarised along b, the ε₂ of the transitions between bands is already over 1 at 0.3 eV, the lowest energy that is looked at, so no onset is given. A clear window, in which it stays under 1 just above the plasmon, is looked for only where the plasmon lies under 5 eV.", "At 633 nm, by axis, ε is 4.5 + 12i along a, 8.4 + 17i along b and 5.1 + 22i along c. Depending on the polarisation, it reflects 41% along a, 46% along b and 52% along c, a contrast of 11 points.", "The absorption of a small sphere of it in water has no strong, clear peak between 0.5 and 5 eV, but rises to 65 μm² per μm³ by 5 eV. The sphere's plasmon needs ε₁ near −3.5 and a small ε₂.", "From 0.78 eV to 1.41 eV, ε₁ is negative for one polarisation and positive for another, and that is the widest of several such stretches. But to count as hyperbolic it has to be larger in size than ε₂ in both, and no such range is 0.05 eV wide. Within that stretch it comes nearest at 0.90 eV, where ε is −8.2 + 30i along a, 5.8 + 13i along b and −8.9 + 20i along c."]}, "run_times": {"this_property": ["r²SCAN single point with independent-particle optics (12 atoms, 224 k-points, 144 empty bands): 69 min on 4 vCPUs (AMD EPYC)."]}}